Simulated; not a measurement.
{"formula": "Ge2ON2", "space_group": "Cmc2_1", "property": "spontaneous polarisation and its reversal", "method": {"name": "r²SCAN, by the Berry phase along a path from a relaxed non-polar structure, at 0 K", "program": "The DFT code, with our own scripts for that structure, the path, the branch and the barrier", "known_error": "No measurement tests this route's polarisation, but those of 22 ferroelectric phases were typically 28% from the measured ones in our tests."}, "notes": ["The polarisation by this route is the change from the reference, a non-polar structure halfway to the reversed crystal, on the one branch that the Berry phase follows over 7 points of a path from there to the crystal, which are interpolated and not relaxed. It is the charge that this route carries, and one that moves other atoms, or turns whole molecules, can give another size or the opposite sign.", "The reference was relaxed with its symmetry held, and is given with its own axes, origin and order of sites.", "The reference is the top of the path. Another route could be easier.", "The ideal field comes from the path's steepest slope of the energy against the polarisation, with the whole crystal turning over at once. Real crystals switch at far lower fields, by moving the walls between domains, if they don't break down first.", "Of five far references that were found, DFT was given only the two that a learned potential, PET-OMat, chose after relaxing each itself. No value here is the potential's.", "References were sought only in the crystal's primitive cell. An antipolar order that needs a larger cell wasn't tried, and could lie far lower, even below the crystal.", "The remaining notes are on the crystal's structure and ground state.", "A crystal with this formula and space group has been made, but this one began from another, predicted structure, and needn't have the same arrangement of atoms.", "The gap in r²SCAN is typically 20 to 30% too narrow, by our tests."], "caution": "Some of these results are doubtful; see the notes after them.", "values": {"spontaneous_polarisation_μC_per_cm2": null, "switching_barrier_upper_bound_meV_per_atom": 618, "polar_well_depth_upper_bound_meV_per_atom": null, "ideal_switching_field_upper_bound_MV_per_cm": 579, "polarisation_by_this_route_μC_per_cm2": 19.0, "its_components_along_the_axes_μC_per_cm2": {"c": 19.0}, "quanta_between_branches_μC_per_cm2": {"c": 59.3}, "shifts_along_the_polarisation_Å": {"Ge1": 0.71, "Ge2": -0.23, "O": 0.0, "N1": 0.05, "N2": 0.34}, "reference_band_gap_eV": 0.35, "reference_energy_above_the_crystal_meV_per_atom": 618, "reference_structure": {"space_group": "C2/c", "cell": {"a": 3.116, "b": 18.31, "c": 4.785, "beta": 96.21}, "sites": [["Ge", "4e", 0, 0.2068, 0.25], ["Ge", "4e", 0, 0.555, 0.25], ["O", "4e", 0, 0.4618, 0.25], ["N", "4c", 0.25, 0.25, 0], ["N", "4e", 0, 0.1073, 0.25]]}}, "structure": {"cell": {"a": 3.063, "b": 17.633, "c": 4.84}, "sites": [["Ge", "4a", 0, 0.0574, 0], ["Ge", "4a", 0, 0.2912, 0.3066], ["O", "4a", 0, 0.0337, 0.3534], ["N", "4a", 0, 0.227, 0.6127], ["N", "4a", 0, 0.3901, 0.4238]], "relaxed_in": "r²SCAN", "starting_structure": "a calculated one from the Alexandria database"}, "ground_state": {"method": "r²SCAN", "program": "dft", "energy_above_hull_meV_per_atom": 34, "magnetic_order": "none"}, "notes_on_the_results": {"notes": ["The polarisation is given as this route's and not as the crystal's, since a path with a barrier of over 300 meV per atom doesn't show that a field could reverse the crystal.", "The shifts of the crystal's sites run from the reference to the crystal, and are measured from the mean of the O atoms. The largest shift in any direction is 0.87 Å, of N.", "The path has a gap at every point that was calculated.", "The reference lies so high that it says little of how firmly the crystal is polar, and no depth is given for the polar well.", "The search went on to far references, which take a large shear, or a shift of over 1.2 Å for some atom or 0.56 Å as a root mean square. Their paths' values are printed only for comparison, since a real crystal may well not switch by so long a route.", "A far one, in space group C2/c, lies 602 meV per atom above the crystal. Its unrelaxed path's barrier is 602 meV per atom, and it carries 10.7 μC/cm².", "A far one, in space group Cmcm, lies 704 meV per atom above the crystal. It gives no polarisation, since it has no gap, or one under 0.15 eV, in r²SCAN (whose gaps are usually too narrow).", "The remaining notes are on the crystal's structure and ground state.", "The crystal's relaxation moved far from the starting structure.", "Another structure of this formula, a measured one (COD 1001224) in space group Cmc2_1 too but with its atoms arranged differently, lies 30 meV per atom below the crystal."]}, "run_times": {"this_property": ["r²SCAN relaxation, 5 runs (10 atoms): from 12 s (108 k-points, 3 steps) to 26 s (80 k-points, 9 steps) on 4 vCPUs (Intel Xeon), summing to 94 s.", "r²SCAN relaxation, 4 runs (10 atoms): from 7 s (315 k-points, 2 steps) to 16 s (336 k-points, 7 steps) on 16 vCPUs (Intel Xeon), summing to 41 s.", "r²SCAN single point with band energies, 2 runs (10 atoms): 12 s (160 k-points, bands at 305 k-points) and 17 s (225 k-points, bands at 331 k-points) on 16 vCPUs (Intel Xeon).", "r²SCAN single point with band energies, 2 runs (10 atoms): 9 s (160 k-points, bands at 10 k-points) and 15 s (225 k-points, bands at 60 k-points) on 4 vCPUs (Intel Xeon).", "r²SCAN single point with Berry-phase polarisation, 15 runs (10 atoms, 600 k-points): 6 to 24 s each on 16 vCPUs, summing to 2.8 min.", "r²SCAN single point with Berry-phase polarisation (10 atoms, 600 k-points): 31 s on 4 vCPUs (Intel Xeon).", "The learned potential PET-OMat, screening of polarisation-switching paths (10 atoms, 5 paths): 42 s on 4 vCPUs (AMD EPYC).", "r²SCAN single point (10 atoms, 384 k-points): 15 s on 4 vCPUs (Intel Xeon).", "Together these used 77 vCPU-minutes."]}}